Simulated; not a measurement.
{"material": "HfSi₂ on β-Ga₂O₃(001)", "family": "contacts to zinc oxide and gallium oxide", "design": {"semiconductor": "beta-Ga2O3", "face": "(001)", "contact": "HfSi2"}, "name": "HfSi₂ on β-Ga₂O₃(001)", "semiconductor": "beta-Ga2O3", "semiconductor_face": "(001)", "contact": "HfSi2", "contact_structure": "C49", "contact_space_group": "Cmcm", "spin": "none, so any magnetic order is left out", "terminating_element": null, "segregated_element": null, "method": "Periodic cells of alternating semiconductor and contact, each with two interfaces and its own orientation of the contact, which takes the strain. The learned potential PET-MAD chose each cell's endings and arrangement. The DFT code then relaxed all but the semiconductor's middle in r²SCAN (PAW, 480 eV). A barrier joins r²SCAN's Fermi level to the bulk's HSE06 band edges through the electrostatic potential in that middle. It and the interface energy are means of the cell's two interfaces. The interface energy is against the bulk semiconductor and the strained contact, whose strain energy is the learned potential's, at the chemical potentials given, which are in the middle of any range that is left free, and against the pure element for any added atoms. That with no reservoir has each cell at the potentials that favour it least, of those that the two crystals allow. A relaxation has settled once its forces are under 0.12 eV/Å and the next step promises under 0.03 eV, or once they are under 0.35 eV/Å and two steps have gained under 0.03 eV.", "check_against_measurements": {"summary": "This method failed its comparison with measurements on such contacts. Against published electron barriers of 28 contacts on ZnO and β-Ga₂O₃, it was 0.57 eV off (root mean square), and 0.28 eV too low on average. The difference between two contacts was 0.75 eV off, which is worse than the 0.25 eV of predicting none, as it makes barriers vary with the metal far more than measured ones do. Compounds and interface energies are unchecked. That comparison came before the search was made to favour stoichiometric faces, and a rerun of most of its cases was still worse than predicting none. The calculated gaps of ZnO and β-Ga₂O₃ are only 2.50 and 4.19 eV, against a measured 3.35 (as quoted in Allen's thesis, University of Canterbury, 2008) and 4.88 (as quoted by Mock et al., Physical Review B 96, 245205, 2017), so hole barriers are probably too low. So these values are this method's, and aren't known to be a real contact's.", "properties": {}}, "notes": ["every interface is clean and at 0 K; the search lets the outer 3 to 4 Å of each crystal mix, which for a reactive metal can take up most or all of the contact, as that may be only 11 Å thick", "the search is short and can miss the lowest arrangement, and the barriers have no image lowering or band bending", "the k-mesh is shifted to leave out the zone's centre, so states at a band's very edge aren't sampled; a negative barrier means that the Fermi level lies in the band, and its size is rough", "in choosing the cells, any more or less O than a stoichiometric face has was priced at whichever end of the semiconductor's range of chemical potentials favours it least"], "caution": "Some of these results are doubtful; see the notes after them.", "electron_barrier_eV": -0.02, "hole_barrier_eV": 4.2, "hse06_band_gap_eV": 4.19, "interface_energy_J_per_m2": -0.93, "interface_energy_with_no_reservoir_J_per_m2": 0.87, "values_are": "means over the cells", "cells_without_a_result": 0, "barrier_standard_error_eV": 0.27, "barrier_standard_error_is": "from the 0.27 eV by which such a contact's cells usually scatter", "chemical_potentials_against_the_elements_eV": {"Ga": -2.61, "O": -1.74, "Hf": -0.84, "Si": -0.42}, "cells": [{"contact_face": "(001)", "contact_strains_percent": [5.3, -0.5], "area_angstrom2": 55.9, "formula": "Ga49Hf16O80Si29", "electron_barrier_eV": -0.02, "hole_barrier_eV": 4.2, "interface_energy_J_per_m2": -0.93, "rough_electron_barriers_at_the_semiconductors_upper_and_lower_faces_from_the_field_in_its_middle_eV": [0.11, -0.15], "k_mesh": [4, 4, 1], "largest_force_eV_per_angstrom": 0.101, "relaxation_settled": true, "thickest_mixed_layer_angstrom": 1.7, "contact_atoms": 45, "contact_atoms_over_3.6_angstrom_from_the_semiconductors": 24, "structure_from_the_learned_potential": {"lattice_angstrom": [[4.557, 6.128, 0.0], [-4.557, 6.128, 0.0], [-1.508, -1.548, 38.485]], "species": ["Si", "Hf", "Si", "Hf", "Si", "Si", "Ga", "Si", "Hf", "Si", "Hf", "Si", "O", "O", "O", "O", "O", "O", "Ga", "Ga", "O", "Ga", "O", "O", "Ga", "Ga", "Ga", "O", "O", "O", "O", "O", "O", "Ga", "Ga", "Ga", "O", "O", "O", "Ga", "Ga", "Ga", "O", "O", "O", "O", "O", "O", "Ga", "Ga", "Ga", "O", "O", "O", "Ga", "Ga", "Ga", "O", "O", "O", "O", "O", "O", "Ga", "Ga", "Ga", "O", "O", "O", "Ga", "Ga", "Ga", "O", "O", "O", "O", "O", "O", "Ga", "Ga", "Ga", "O", "O", "O", "Ga", "Ga", "Ga", "O", "O", "O", "O", "O", "O", "Ga", "Ga", "Ga", "O", "O", "O", "Ga", "Ga", "Ga", "O", "O", "O", "O", "O", "O", "Ga", "Ga", "Ga", "O", "O", "O", "Ga", "Ga", "Ga", "O", "O", "O", "O", "O", "O", "Ga", "Ga", "Ga", "O", "O", "Ga", "O", "Ga", "Ga", "O", "O", "O", "O", "O", "O", "O", "Si", "Hf", "Si", "O", "Hf", "Si", "Si", "Si", "Si", "Hf", "Hf", "Hf", "Hf", "Si", "Si", "Si", "Si", "Si", "Si", "Hf", "Hf", "Si", "Si", "Hf", "Hf", "Si", "Si", "Si", "Si", "Si", "Si", "Hf", "Hf", "Si", "Si"], "cartesian_positions_angstrom": [[3.626, 5.584, -15.041], [-0.433, 8.836, -14.991], [1.37, 2.56, -14.947], [-2.698, 5.9, -14.92], [0.14, 5.978, -14.923], [-2.201, 3.174, -14.902], [1.944, 7.324, -13.668], [0.127, 1.188, -13.329], [-0.276, 3.984, -13.216], [-0.254, 6.78, -12.52], [2.986, 5.151, -12.381], [-2.907, 5.249, -12.153], [1.409, 4.021, -11.861], [0.209, 10.383, -11.813], [-1.723, 4.061, -11.689], [-0.025, 6.393, -10.819], [-2.983, 6.156, -10.729], [3.021, 6.123, -10.658], [1.477, 3.321, -10.122], [0.033, 9.463, -10.129], [-1.522, 8.506, -10.041], [-1.528, 3.292, -10.007], [-0.015, 2.276, -9.993], [1.514, 8.426, -9.936], [-1.502, 6.592, -9.524], [1.492, 6.549, -9.52], [0.003, 0.403, -9.509], [1.458, 4.676, -8.867], [0.023, 10.794, -8.838], [-1.494, 4.694, -8.822], [-3.029, 6.763, -8.18], [-0.009, 6.761, -8.166], [3.033, 6.729, -8.142], [-0.008, 4.842, -7.404], [-3.03, 4.85, -7.4], [3.039, 4.848, -7.404], [-1.523, 9.056, -7.209], [-0.01, 2.913, -7.197], [1.53, 9.054, -7.181], [-3.04, 8.078, -6.81], [0.001, 8.086, -6.809], [3.036, 8.055, -6.794], [-1.519, 5.22, -6.276], [0.004, 11.335, -6.283], [1.514, 5.196, -6.288], [3.038, 7.598, -5.046], [-0.001, 7.615, -5.06], [-3.039, 7.614, -5.06], [-1.519, 4.751, -4.484], [0.0, 10.878, -4.484], [1.519, 4.751, -4.484], [-1.519, 9.885, -4.196], [0.0, 3.757, -4.196], [1.519, 9.885, -4.196], [-1.519, 7.976, -3.866], [0.0, 1.848, -3.866], [1.519, 7.976, -3.866], [-1.519, 6.085, -3.178], [0.0, 12.213, -3.178], [1.519, 6.085, -3.178], [3.038, 8.141, -2.462], [0.0, 8.141, -2.462], [-3.038, 8.141, -2.462], [3.038, 6.251, -1.775], [0.0, 6.251, -1.775], [-3.038, 6.251, -1.775], [3.038, 4.341, -1.445], [0.0, 4.341, -1.445], [-3.038, 4.341, -1.445], [-1.519, 3.348, -1.156], [0.0, 9.476, -1.156], [1.519, 3.348, -1.156], [-1.519, 6.604, -0.616], [0.0, 0.476, -0.616], [1.519, 6.604, -0.616], [-1.519, 2.88, 0.616], [0.0, 9.008, 0.616], [1.519, 2.88, 0.616], [-1.519, 6.136, 1.156], [0.0, 0.008, 1.156], [1.519, 6.136, 1.156], [3.038, 5.143, 1.445], [0.0, 5.143, 1.445], [-3.038, 5.143, 1.445], [-1.519, 9.361, 1.775], [0.0, 3.233, 1.775], [1.519, 9.361, 1.775], [-1.519, 7.471, 2.462], [0.0, 1.343, 2.462], [1.519, 7.471, 2.462], [-1.519, 3.399, 3.178], [0.0, 9.527, 3.178], [1.519, 3.399, 3.178], [3.038, 7.636, 3.866], [0.0, 7.636, 3.866], [-3.038, 7.636, 3.866], [3.038, 5.727, 4.196], [0.0, 5.727, 4.196], [-3.038, 5.727, 4.196], [-1.519, 4.734, 4.484], [0.0, 10.861, 4.484], [1.519, 4.734, 4.484], [-1.51, 8.025, 5.069], [-0.0, 1.888, 5.058], [1.514, 7.993, 5.041], [-1.516, 4.268, 6.261], [-0.029, 10.405, 6.295], [1.536, 4.32, 6.33], [1.521, 7.476, 6.76], [0.008, 1.403, 6.803], [-1.513, 7.564, 6.814], [-3.02, 6.555, 7.115], [3.048, 6.564, 7.194], [-0.011, 6.565, 7.252], [-3.046, 4.648, 7.36], [-0.015, 4.622, 7.395], [3.05, 4.679, 7.493], [1.538, 8.845, 8.046], [-0.013, 2.742, 8.147], [-1.516, 8.861, 8.272], [-1.51, 4.751, 8.78], [-0.009, 10.946, 8.875], [1.532, 4.771, 8.998], [0.111, 9.017, 9.334], [-1.543, 2.856, 9.468], [1.425, 2.91, 9.558], [-3.083, 7.149, 9.73], [2.99, 7.119, 9.963], [-1.57, 6.139, 9.937], [-0.071, 7.196, 10.078], [1.456, 6.153, 10.278], [4.53, 6.167, 10.3], [1.482, 9.348, 10.572], [-0.087, 3.234, 10.78], [-0.402, 10.933, 11.603], [-2.088, 9.075, 11.636], [-1.933, 5.588, 11.683], [1.519, 5.433, 11.963], [0.443, 1.038, 12.106], [-0.101, 2.558, 12.313], [1.386, 10.173, 12.41], [2.74, 4.431, 12.459], [-1.702, 2.585, 12.668], [-2.108, 7.316, 12.86], [-0.026, 8.37, 14.242], [-2.379, 5.291, 14.629], [0.847, 2.784, 14.57], [3.181, 5.529, 14.619], [0.451, 5.564, 14.6], [2.666, 8.519, 14.787], [-1.98, 7.463, 16.28], [0.328, 10.418, 16.375], [-0.178, 1.026, 16.333], [2.086, 4.17, 16.314], [-1.176, 4.362, 16.402], [0.852, 7.499, 16.349], [0.919, 2.613, 18.15], [3.231, 5.689, 18.144], [2.686, 8.513, 18.156], [0.448, 5.492, 18.171], [-2.495, 5.422, 18.106], [-0.292, 8.5, 18.156], [-1.968, 7.375, 19.917], [0.319, 10.476, 19.929], [-0.189, 1.044, 19.913], [2.088, 4.11, 19.927], [-1.318, 4.408, 19.929], [0.937, 7.497, 19.963], [0.952, 2.61, 21.698], [3.232, 5.726, 21.764], [2.722, 8.54, 21.728], [0.428, 5.473, 21.695], [-2.53, 5.405, 21.734], [-0.342, 8.55, 21.74]]}, "structure_relaxed_in_r2scan": {"lattice_angstrom": [[4.557, 6.128, 0.0], [-4.557, 6.128, 0.0], [-1.385, -1.339, 38.684]], "species": ["Si", "Hf", "Si", "Hf", "Si", "Si", "Ga", "Si", "Hf", "Si", "Hf", "Si", "O", "O", "O", "O", "O", "O", "Ga", "Ga", "O", "Ga", "O", "O", "Ga", "Ga", "Ga", "O", "O", "O", "O", "O", "O", "Ga", "Ga", "Ga", "O", "O", "O", "Ga", "Ga", "Ga", "O", "O", "O", "O", "O", "O", "Ga", "Ga", "Ga", "O", "O", "O", "Ga", "Ga", "Ga", "O", "O", "O", "O", "O", "O", "Ga", "Ga", "Ga", "O", "O", "O", "Ga", "Ga", "Ga", "O", "O", "O", "O", "O", "O", "Ga", "Ga", "Ga", "O", "O", "O", "Ga", "Ga", "Ga", "O", "O", "O", "O", "O", "O", "Ga", "Ga", "Ga", "O", "O", "O", "Ga", "Ga", "Ga", "O", "O", "O", "O", "O", "O", "Ga", "Ga", "Ga", "O", "O", "O", "Ga", "Ga", "Ga", "O", "O", "O", "O", "O", "O", "Ga", "Ga", "Ga", "O", "O", "Ga", "O", "Ga", "Ga", "O", "O", "O", "O", "O", "O", "O", "Si", "Hf", "Si", "O", "Hf", "Si", "Si", "Si", "Si", "Hf", "Hf", "Hf", "Hf", "Si", "Si", "Si", "Si", "Si", "Si", "Hf", "Hf", "Si", "Si", "Hf", "Hf", "Si", "Si", "Si", "Si", "Si", "Si", "Hf", "Hf", "Si", "Si"], "cartesian_positions_angstrom": [[3.494, 5.532, -15.119], [-0.554, 8.82, -15.056], [1.231, 2.532, -14.986], [-2.849, 5.882, -14.928], [-0.063, 6.029, -15.015], [-2.264, 3.136, -14.923], [1.851, 7.241, -13.812], [0.051, 1.216, -13.284], [-0.35, 4.077, -13.248], [-0.214, 6.731, -12.52], [2.993, 5.202, -12.42], [-2.911, 5.268, -12.144], [1.431, 4.039, -11.864], [0.208, 10.43, -11.767], [-1.755, 4.066, -11.662], [0.013, 6.425, -10.726], [-2.968, 6.184, -10.702], [3.022, 6.129, -10.62], [1.487, 3.353, -10.158], [0.041, 9.47, -10.142], [-1.518, 8.538, -9.955], [-1.515, 3.306, -10.011], [0.003, 2.305, -9.925], [1.524, 8.463, -9.832], [-1.481, 6.615, -9.53], [1.51, 6.563, -9.518], [0.012, 0.412, -9.541], [1.48, 4.673, -8.824], [0.032, 10.803, -8.811], [-1.487, 4.7, -8.791], [-3.022, 6.766, -8.153], [-0.004, 6.762, -8.106], [3.044, 6.739, -8.105], [0.0, 4.862, -7.408], [-3.026, 4.868, -7.413], [3.043, 4.86, -7.422], [-1.516, 9.076, -7.125], [-0.005, 2.937, -7.114], [1.534, 9.079, -7.091], [-3.036, 8.084, -6.814], [0.008, 8.095, -6.799], [3.041, 8.065, -6.791], [-1.518, 5.229, -6.251], [0.007, 11.345, -6.261], [1.523, 5.208, -6.261], [3.039, 7.614, -5.02], [0.001, 7.627, -5.028], [-3.037, 7.629, -5.037], [-1.519, 4.751, -4.484], [0.0, 10.878, -4.484], [1.519, 4.751, -4.484], [-1.519, 9.885, -4.196], [0.0, 3.757, -4.196], [1.519, 9.885, -4.196], [-1.519, 7.976, -3.866], [0.0, 1.848, -3.866], [1.519, 7.976, -3.866], [-1.519, 6.085, -3.178], [0.0, 12.213, -3.178], [1.519, 6.085, -3.178], [3.038, 8.141, -2.462], [0.0, 8.141, -2.462], [-3.038, 8.141, -2.462], [3.038, 6.251, -1.775], [0.0, 6.251, -1.775], [-3.038, 6.251, -1.775], [3.038, 4.341, -1.445], [0.0, 4.341, -1.445], [-3.038, 4.341, -1.445], [-1.519, 3.348, -1.156], [0.0, 9.476, -1.156], [1.519, 3.348, -1.156], [-1.519, 6.604, -0.616], [0.0, 0.476, -0.616], [1.519, 6.604, -0.616], [-1.519, 2.88, 0.616], [0.0, 9.008, 0.616], [1.519, 2.88, 0.616], [-1.519, 6.136, 1.156], [0.0, 0.008, 1.156], [1.519, 6.136, 1.156], [3.038, 5.143, 1.445], [0.0, 5.143, 1.445], [-3.038, 5.143, 1.445], [-1.519, 9.361, 1.775], [0.0, 3.233, 1.775], [1.519, 9.361, 1.775], [-1.519, 7.471, 2.462], [0.0, 1.343, 2.462], [1.519, 7.471, 2.462], [-1.519, 3.399, 3.178], [0.0, 9.527, 3.178], [1.519, 3.399, 3.178], [3.038, 7.636, 3.866], [0.0, 7.636, 3.866], [-3.038, 7.636, 3.866], [3.038, 5.727, 4.196], [0.0, 5.727, 4.196], [-3.038, 5.727, 4.196], [-1.519, 4.734, 4.484], [0.0, 10.861, 4.484], [1.519, 4.734, 4.484], [-1.517, 7.99, 5.011], [-0.006, 1.848, 5.023], [1.512, 7.968, 5.023], [-1.541, 4.221, 6.236], [-0.026, 10.374, 6.257], [1.514, 4.247, 6.253], [1.495, 7.472, 6.785], [-0.016, 1.324, 6.783], [-1.536, 7.486, 6.764], [-3.044, 6.467, 6.991], [3.012, 6.496, 7.104], [-0.028, 6.492, 7.108], [-3.073, 4.576, 7.417], [-0.022, 4.567, 7.383], [3.03, 4.597, 7.456], [1.486, 8.799, 8.086], [-0.052, 2.671, 8.076], [-1.534, 8.796, 8.088], [-1.524, 4.708, 8.764], [-0.057, 10.879, 8.871], [1.482, 4.716, 8.816], [-0.023, 8.989, 9.501], [-1.572, 2.791, 9.476], [1.451, 2.797, 9.403], [-3.116, 7.014, 9.591], [2.997, 7.044, 9.949], [-1.561, 6.116, 9.945], [0.006, 7.064, 9.956], [1.494, 6.011, 10.2], [4.541, 6.121, 10.358], [1.505, 9.346, 10.604], [-0.028, 3.157, 10.666], [-0.305, 10.913, 11.748], [-1.643, 9.086, 10.676], [-1.853, 5.687, 11.718], [1.653, 5.13, 11.79], [0.529, 1.04, 12.039], [0.064, 2.594, 12.253], [1.561, 10.275, 12.407], [2.792, 3.965, 12.095], [-1.514, 2.734, 12.707], [-2.11, 7.509, 12.943], [0.001, 8.562, 14.373], [-2.324, 5.478, 14.678], [0.923, 2.912, 14.712], [3.208, 5.873, 14.786], [0.474, 5.719, 14.758], [2.75, 8.735, 14.846], [-1.925, 7.644, 16.407], [0.351, 10.637, 16.429], [-0.15, 1.232, 16.423], [2.125, 4.341, 16.421], [-1.203, 4.568, 16.513], [0.978, 7.644, 16.453], [0.96, 2.815, 18.253], [3.238, 5.864, 18.263], [2.72, 8.72, 18.278], [0.445, 5.672, 18.286], [-2.491, 5.606, 18.232], [-0.225, 8.684, 18.247], [-1.938, 7.583, 20.053], [0.322, 10.655, 20.067], [-0.181, 1.235, 20.05], [2.088, 4.3, 20.081], [-1.308, 4.61, 20.063], [0.973, 7.676, 20.092], [0.948, 2.771, 21.841], [3.23, 5.891, 21.888], [2.729, 8.747, 21.85], [0.419, 5.66, 21.845], [-2.557, 5.612, 21.844], [-0.287, 8.722, 21.909]]}}], "notes_on_the_results": {"notes": ["in cell 1 one or more of the contact's atoms have at least four O neighbours, as in their oxide, which the mixed layer's thickness can miss; the barrier is that of this reacted interface", "in cell 1 the two interfaces together hold much more O than the semiconductor's formula gives, as the search could add and remove atoms; a real contact with less O to draw on could have another barrier", "at electron barriers under 0.31 eV the Fermi level is inside r²SCAN's own conduction band, whose electrons may hold the barrier up", "in its cell the two crystals have mixed, so the interface isn't abrupt: the barrier there is that of the mixed layer found, and not of the contact's own crystal and face, and the interface energy includes the heat of that reaction, as far as this thin cell and short search let it go", "the search could add or remove atoms at the chemical potentials given, as if from a reservoir, and the interface energy includes what that gained; had the two crystals been their only source, with pure elements left over, the same cells would give 0.87 J/m², or less if those elements reacted in turn", "the valence edge is the highest level on the k-mesh, without spin–orbit coupling, so the gap and the hole barrier may be a little over this method's converged values"]}, "run_times": ["structure search with the learned potential PET-MAD (174 atoms): 879 s on 16 vCPUs (AMD EPYC).", "r²SCAN relaxation (174 atoms): 513 s on 16 vCPUs (Intel Xeon).", "r²SCAN single point (174 atoms): 787 s on 16 vCPUs (AMD EPYC)."]}